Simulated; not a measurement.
{"formula": "CdAl4As4S", "space_group": "R3m", "property": "band gap", "method": {"name": "HSE06, without phonons or spin–orbit coupling, but for the values that name the coupling", "program": "dft", "known_error": "In our tests on 150 semiconductors to which it gave 1 to 4 eV, HSE06 missed the measured gap by 0.3 eV on average, and was up to about 1 eV too narrow in ionic ones."}, "notes": ["In our tests on 16 gaps under 4 eV, HSE06 with the coupling was 0.2 eV narrower than measured on average, and it can be 1 eV narrower in an ionic crystal.", "Coordinates of k are in the reciprocal axes of the conventional cell."], "structure": {"cell": {"a": 4.029, "c": 49.658}, "sites": [["Cd", "3a", 0, 0, 0], ["Al", "3a", 0, 0, 0.1995], ["Al", "3a", 0, 0, 0.4012], ["Al", "3a", 0, 0, 0.5988], ["Al", "3a", 0, 0, 0.8002], ["As", "3a", 0, 0, 0.1498], ["As", "3a", 0, 0, 0.549], ["As", "3a", 0, 0, 0.7505], ["As", "3a", 0, 0, 0.948], ["S", "3a", 0, 0, 0.3555]], "relaxed_in": "r²SCAN", "starting_structure": "a calculated one, made by putting other elements into a structure from the Materials Project or the Crystallography Open Database and relaxing it with the learned potential PET-OMat"}, "values": {"band_gap_eV": 2.26, "gap_type": "indirect", "valence_top_at": "Γ", "conduction_bottom_at": "zone-boundary point k = (0, 0.5, 1)", "least_direct_gap_eV": 2.38, "least_direct_gap_at": "Γ", "band_gap_with_spin_orbit_eV": 2.17}, "ground_state": {"method": "r²SCAN", "program": "dft", "energy_above_hull_meV_per_atom": 0, "band_gap_eV": 1.96, "magnetic_order": "none"}, "notes_on_the_results": {"notes": ["The gap with spin–orbit coupling is HSE06's, less the 0.09 eV that the coupling takes from the gap in r²SCAN on this structure."]}, "run_times": {"this_property": ["HSE06 single point with band energies (10 atoms, 49 k-points, bands at 1 k-point): 25 s on 16 vCPUs (AMD EPYC).", "r²SCAN+SOC single point with band energies (10 atoms, 49 k-points, with a search for the band edges): 1.7 min on 16 vCPUs (AMD EPYC).", "Together these used 34 vCPU-minutes.", "Of these, the runs added for a study of the band edges with spin–orbit coupling used 27 vCPU-minutes."]}}